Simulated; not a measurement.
{"formula": "Hf3TaZn2", "space_group": "P4/mmm", "property": "orbital make-up of the electronic states", "method": {"name": "r²SCAN, with Löwdin's projections of the states", "program": "our DFT code", "known_error": "In our tests on 61 crystals, our DFT code and VASP agreed within 0.05 eV on a centre and 1 point on a share nine times in ten, but another choice of orbitals often changes a share by 10 to 60% of itself, and typically moves a centre by 0.1 eV, or by 0.3 for an early metal's d and 0.7 for a metal's p."}, "notes": ["Our DFT code projects the states on free atoms' orbitals, made orthogonal by Löwdin's method, and our own script averages over energy, so counts and shares are approximate.", "A shell's centre is the mean energy of the middle 80% of its filled states, over all its element's atoms, and its marks are the means around their 10% and 90% points. Its count includes its share of the bonds, so a formally empty shell has one too.", "In our tests against measurement (in arXiv:1505.05245 and arXiv:2007.11150), r²SCAN put the d states of Zn and Cd 1.6 to 3.2 eV too high.", "Energies are from the Fermi level, and states are counted down to −17 eV. A shell may have gaps between its marks, so its centre is a mean and needn't be a level. Weight in a distant band can pull a mark far out, and the centre too.", "Densities of states are of both spins, and are converged to about 5%, except beside narrow peaks and in dips. Those at the Fermi level are averaged over about 0.1 eV, so beside a steep edge they take in its tail.", "The rest of the states lies in shells that aren't named, such as most elements' outer s, or in no orbital, as between the atoms. Most metals' empty p shells aren't projected on, so their neighbours' counts and shares take in part of that weight.", "These states are calculated without spin–orbit coupling, which would split Hf 5d and Ta 5d."], "structure": {"cell": {"a": 3.261, "c": 10.52}, "sites": [["Hf", "1a", 0, 0, 0], ["Hf", "2g", 0, 0, 0.3235], ["Ta", "1d", 0.5, 0.5, 0.5], ["Zn", "2h", 0.5, 0.5, 0.16]], "relaxed_in": "r²SCAN", "starting_structure": "a calculated one from the Alexandria database"}, "values": {"filled_shells": {"Hf 5d": {"electrons_per_atom": 3.3, "centre_eV": -1.88, "lower_mark_eV": -4.9, "upper_mark_eV": -0.4}, "Ta 5d": {"electrons_per_atom": 4.0, "centre_eV": -1.7, "lower_mark_eV": -3.4, "upper_mark_eV": -0.4}, "Zn 3d": {"electrons_per_atom": 9.9, "centre_eV": -7.33, "lower_mark_eV": -7.5, "upper_mark_eV": -7.1}}, "states_at_the_fermi_level_per_eV_per_atom": 0.72, "mean_states_per_eV_per_atom_in_ranges_from_the_fermi_level": {"−1.5 to 0 eV": 0.88, "−0.3 to 0 eV": 0.71, "0 to 0.3 eV": 0.79, "0 to 1.5 eV": 0.63}, "shares_at_the_fermi_level_percent": {"Hf 5d": 55, "Ta 5d": 23, "Zn 3d": 1, "the rest": 21}, "states_at_the_fermi_level_per_eV_per_atom_of_its_element": {"Hf 5d": 0.8, "Ta 5d": 1.0, "Zn 3d": 0.015}}, "ground_state": {"method": "r²SCAN", "program": "our DFT code", "energy_above_hull_meV_per_atom": 59, "magnetic_order": "none"}, "notes_on_the_results": {"notes": ["Within 1.5 eV of the Fermi level the density of states, per eV and atom and averaged over about 0.1 eV, is highest (1.21) at −0.45 eV. It stays above half of that from −1.38 to +0.33 eV. Within 1.5 eV of the Fermi level it is lowest (0.41) at +0.50 eV."]}, "run_times": {"this_property": ["Our DFT code, r²SCAN single point with density of states (6 atoms, 484 k-points, 2,800-point k-mesh for the density of states): 42 s on 4 vCPUs (AMD EPYC)."]}}